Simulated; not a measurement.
{"series": "The ions of Mo(CO)ₙ, in the gas", "what_changes": "the number of CO ligands, n", "about": "These values are gathered from the members' own records, and the series may have further members that aren't given here. A pair of members is compared in the methods that have both. The methods disagree on it if two put it in opposite orders, each by more than any stated margin, and it's otherwise too close to tell if one is within that margin. Signs are counted likewise. A percentage is null where the mean size is within the margin. Agreement between methods doesn't show that they're right.", "quantities": [{"quantity": "the vertical ionisation energy, in eV", "methods_and_checks": ["Single points in PySCF, in a triple-zeta basis with diffuse functions (quadruple zeta for CCSD(T)), on ωB97X-D3(BJ) structures, with a shared spin–orbit shift and, unless the value is vertical, zero-point energy. A member may never have been made. The check that follows covers only the members that are marked as within it. On 24 measured vertical ionisation energies of transition metals' compounds (d⁰ and d¹⁰ halides and oxides, metallocenes and two carbonyls), ωB97M-V is off by a mean of 0.22 eV (2.3%), which passes the limit of 5% that was set beforehand, as do its trends."], "members": [{"member": "Mo(CO)", "note": "It's within the check.", "ωB97M-V": 6.59, "PBE0-D3(BJ)": 6.81, "r²SCAN-D4": 6.89, "B2GP-PLYP-D3(BJ)": 6.63, "CCSD(T)": 6.69}, {"member": "Mo(CO)2", "note": "It's within the check. The singlet of Mo(CO)2 lies too close to its triplet to be sure of its spin.", "ωB97M-V": 7.27, "PBE0-D3(BJ)": 7.47, "r²SCAN-D4": 7.58, "B2GP-PLYP-D3(BJ)": 7.62, "CCSD(T)": 7.46}, {"member": "Mo(CO)3", "note": "It's within the check.", "ωB97M-V": 8.07, "PBE0-D3(BJ)": 8.3, "r²SCAN-D4": 8.34, "B2GP-PLYP-D3(BJ)": 8.45, "CCSD(T)": 8.31}, {"member": "Mo(CO)5", "note": "It's within the check. ωB97M-V lies 0.32 eV outside the other functionals' range for this value, so the main value is unsure. In smaller compounds of transition metals where it did so, CCSD(T) usually lay towards the others.", "ωB97M-V": 8.2, "PBE0-D3(BJ)": 8.52, "r²SCAN-D4": 8.64, "B2GP-PLYP-D3(BJ)": 8.59}, {"member": "Mo(CO)6", "note": "It's within the check. ωB97M-V lies 0.34 eV outside the other functionals' range for this value, so the main value is unsure. In smaller compounds of transition metals where it did so, CCSD(T) usually lay towards the others.", "ωB97M-V": 8.34, "PBE0-D3(BJ)": 8.68, "r²SCAN-D4": 8.8, "B2GP-PLYP-D3(BJ)": 8.72}], "agreement": {"margin": 0.05, "all methods": {"on_each_member's_sign": {"agree": 5, "disagree": 0}, "on_each_pair's_order": {"agree": 10, "disagree": 0}}, "PBE0-D3(BJ) against ωB97M-V": {"on_each_member's_sign": {"agree": 5, "disagree": 0}, "on_each_pair's_order": {"agree": 10, "disagree": 0}, "mean_difference": 0.262, "mean_absolute_difference_as_percent_of_the_mean_size": 3.4, "mean_absolute_difference_in_changes_between_members_as_percent_of_their_mean_size": 8.6}, "r²SCAN-D4 against ωB97M-V": {"on_each_member's_sign": {"agree": 5, "disagree": 0}, "on_each_pair's_order": {"agree": 10, "disagree": 0}, "mean_difference": 0.356, "mean_absolute_difference_as_percent_of_the_mean_size": 4.6, "mean_absolute_difference_in_changes_between_members_as_percent_of_their_mean_size": 11.7}, "B2GP-PLYP-D3(BJ) against ωB97M-V": {"on_each_member's_sign": {"agree": 5, "disagree": 0}, "on_each_pair's_order": {"agree": 10, "disagree": 0}, "mean_difference": 0.308, "mean_absolute_difference_as_percent_of_the_mean_size": 4.0, "mean_absolute_difference_in_changes_between_members_as_percent_of_their_mean_size": 16.5}, "CCSD(T) against ωB97M-V": {"on_each_member's_sign": {"agree": 3, "disagree": 0}, "on_each_pair's_order": {"agree": 3, "disagree": 0}, "mean_difference": 0.177, "mean_absolute_difference_as_percent_of_the_mean_size": 2.4, "mean_absolute_difference_in_changes_between_members_as_percent_of_their_mean_size": 9.5}}}, {"quantity": "the adiabatic ionisation energy, in eV", "methods_and_checks": ["Single points in PySCF, in a triple-zeta basis with diffuse functions (quadruple zeta for CCSD(T)), on ωB97X-D3(BJ) structures, with a shared spin–orbit shift and, unless the value is vertical, zero-point energy. A member may never have been made. Each ion has the lowest form that any start reached. Other isomers weren't searched for, and may lie lower. The check that follows covers only the members that are marked as within it. On 23 measured adiabatic ionisation energies of transition metals' compounds (small oxides, carbonyls, Cp compounds and three monofluorides), ωB97M-V is off by a mean of 0.22 eV (2.9%), which passes the limit of 5% that was set beforehand, as do its trends."], "members": [{"member": "Mo(CO)", "note": "It's within the check.", "ωB97M-V": 6.13, "PBE0-D3(BJ)": 6.46, "r²SCAN-D4": 6.64, "B2GP-PLYP-D3(BJ)": 6.22, "CCSD(T)": 6.28}, {"member": "Mo(CO)2", "note": "It's within the check. CCSD(T) is unsure, since its triples move it by 0.76 eV for this value. The singlet of Mo(CO)2 lies too close to its triplet to be sure of its spin.", "ωB97M-V": 6.62, "PBE0-D3(BJ)": 7.08, "r²SCAN-D4": 7.32, "B2GP-PLYP-D3(BJ)": 7.12, "CCSD(T)": 6.81}, {"member": "Mo(CO)3", "note": "It's within the check. ωB97M-V is 0.37 eV from CCSD(T) for this value, so the main value is unsure.", "ωB97M-V": 7.71, "PBE0-D3(BJ)": 8.08, "r²SCAN-D4": 8.21, "B2GP-PLYP-D3(BJ)": 8.25, "CCSD(T)": 8.09}, {"member": "Mo(CO)5", "note": "It's within the check. ωB97M-V lies 0.45 eV outside the other functionals' range for this value, so the main value is unsure. In smaller compounds of transition metals where it did so, CCSD(T) usually lay towards the others.", "ωB97M-V": 7.85, "PBE0-D3(BJ)": 8.3, "r²SCAN-D4": 8.49, "B2GP-PLYP-D3(BJ)": 8.41}, {"member": "Mo(CO)6", "note": "It's within the check. ωB97M-V lies 0.46 eV outside the other functionals' range for this value, so the main value is unsure. In smaller compounds of transition metals where it did so, CCSD(T) usually lay towards the others.", "ωB97M-V": 7.96, "PBE0-D3(BJ)": 8.42, "r²SCAN-D4": 8.61, "B2GP-PLYP-D3(BJ)": 8.51}], "agreement": {"margin": 0.05, "all methods": {"on_each_member's_sign": {"agree": 5, "disagree": 0}, "on_each_pair's_order": {"agree": 10, "disagree": 0}}, "PBE0-D3(BJ) against ωB97M-V": {"on_each_member's_sign": {"agree": 5, "disagree": 0}, "on_each_pair's_order": {"agree": 10, "disagree": 0}, "mean_difference": 0.414, "mean_absolute_difference_as_percent_of_the_mean_size": 5.7, "mean_absolute_difference_in_changes_between_members_as_percent_of_their_mean_size": 7.2}, "r²SCAN-D4 against ωB97M-V": {"on_each_member's_sign": {"agree": 5, "disagree": 0}, "on_each_pair's_order": {"agree": 10, "disagree": 0}, "mean_difference": 0.6, "mean_absolute_difference_as_percent_of_the_mean_size": 8.3, "mean_absolute_difference_in_changes_between_members_as_percent_of_their_mean_size": 11.0}, "B2GP-PLYP-D3(BJ) against ωB97M-V": {"on_each_member's_sign": {"agree": 5, "disagree": 0}, "on_each_pair's_order": {"agree": 10, "disagree": 0}, "mean_difference": 0.448, "mean_absolute_difference_as_percent_of_the_mean_size": 6.2, "mean_absolute_difference_in_changes_between_members_as_percent_of_their_mean_size": 20.2}, "CCSD(T) against ωB97M-V": {"on_each_member's_sign": {"agree": 3, "disagree": 0}, "on_each_pair's_order": {"agree": 3, "disagree": 0}, "mean_difference": 0.24, "mean_absolute_difference_as_percent_of_the_mean_size": 3.5, "mean_absolute_difference_in_changes_between_members_as_percent_of_their_mean_size": 14.6}}}, {"quantity": "the adiabatic electron affinity, in eV", "methods_and_checks": ["Single points in PySCF, in a triple-zeta basis with diffuse functions (quadruple zeta for CCSD(T)), on ωB97X-D3(BJ) structures, with a shared spin–orbit shift and, unless the value is vertical, zero-point energy. A member may never have been made. Each ion has the lowest form that any start reached. Other isomers weren't searched for, and may lie lower. The check that follows covers only the members that are marked as within it. On 36 measured adiabatic electron affinities of transition metals' compounds (mostly oxides and carbonyls, with only two halides), ωB97M-V is off by a mean of 0.20 eV (9.8%), which passes the limit of 12% that was set beforehand, as do its trends."], "members": [{"member": "Mo(CO)", "note": "It's within the check. The methods disagree on the spin of Mo(CO)⁻: the doublet is lower in B2GP-PLYP-D3(BJ), by up to 0.11 eV. The relaxed Mo(CO)⁻ is taken as the quartet in every method. In ωB97M-V, Mo(CO)⁻ is a mixture of spins (⟨S²⟩ is 4.20, against 3.75 for a pure quartet), and no energy is corrected for that.", "ωB97M-V": 0.87, "PBE0-D3(BJ)": 0.74, "r²SCAN-D4": 0.76, "B2GP-PLYP-D3(BJ)": 0.78, "CCSD(T)": 1.03}, {"member": "Mo(CO)2", "note": "It's within the check. ωB97M-V is 0.37 eV from CCSD(T) for this value, so the main value is unsure. The singlet of Mo(CO)2 lies too close to its triplet to be sure of its spin.", "ωB97M-V": 1.09, "PBE0-D3(BJ)": 1.27, "r²SCAN-D4": 1.39, "B2GP-PLYP-D3(BJ)": 1.35, "CCSD(T)": 1.46}, {"member": "Mo(CO)3", "note": "It's within the check.", "ωB97M-V": 1.08, "PBE0-D3(BJ)": 1.28, "r²SCAN-D4": 1.35, "B2GP-PLYP-D3(BJ)": 1.33, "CCSD(T)": 1.36}, {"member": "Mo(CO)5", "note": "It's within the check.", "ωB97M-V": 1.77, "PBE0-D3(BJ)": 2.0, "r²SCAN-D4": 2.14, "B2GP-PLYP-D3(BJ)": 1.96}, {"member": "Mo(CO)6", "note": "It's within the check.", "ωB97M-V": 0.3, "PBE0-D3(BJ)": 0.6, "r²SCAN-D4": 0.82, "B2GP-PLYP-D3(BJ)": 0.37}], "agreement": {"margin": 0.05, "all methods": {"on_each_member's_sign": {"agree": 5, "disagree": 0}, "on_each_pair's_order": {"agree": 8, "disagree": 1, "too_close_to_tell": 1}}, "PBE0-D3(BJ) against ωB97M-V": {"on_each_member's_sign": {"agree": 5, "disagree": 0}, "on_each_pair's_order": {"agree": 9, "disagree": 0, "too_close_to_tell": 1}, "mean_difference": 0.156, "mean_absolute_difference_as_percent_of_the_mean_size": 20.4, "mean_absolute_difference_in_changes_between_members_as_percent_of_their_mean_size": 28.8}, "r²SCAN-D4 against ωB97M-V": {"on_each_member's_sign": {"agree": 5, "disagree": 0}, "on_each_pair's_order": {"agree": 8, "disagree": 1, "too_close_to_tell": 1}, "mean_difference": 0.27, "mean_absolute_difference_as_percent_of_the_mean_size": 30.7, "mean_absolute_difference_in_changes_between_members_as_percent_of_their_mean_size": 43.0}, "B2GP-PLYP-D3(BJ) against ωB97M-V": {"on_each_member's_sign": {"agree": 5, "disagree": 0}, "on_each_pair's_order": {"agree": 9, "disagree": 0, "too_close_to_tell": 1}, "mean_difference": 0.136, "mean_absolute_difference_as_percent_of_the_mean_size": 16.8, "mean_absolute_difference_in_changes_between_members_as_percent_of_their_mean_size": 27.8}, "CCSD(T) against ωB97M-V": {"on_each_member's_sign": {"agree": 3, "disagree": 0}, "on_each_pair's_order": {"agree": 2, "disagree": 0, "too_close_to_tell": 1}, "mean_difference": 0.27, "mean_absolute_difference_as_percent_of_the_mean_size": 26.6, "mean_absolute_difference_in_changes_between_members_as_percent_of_their_mean_size": 95.5}}}, {"quantity": "the peak of the total cross section for ionisation by electrons, in Å²", "methods_and_checks": ["The binary-encounter-Bethe (BEB) model, on PySCF's Hartree–Fock orbitals with its threshold moved to DFT's ionisation energy, or on G₀W₀'s levels from ωB97X-D3(BJ). Both have core potentials beyond Ne. On 1 measured peak cross section of a transition metal's compound, BEB on Hartree–Fock's levels is off by 0.30 Å² (2.0%), but that is too few to judge."], "members": [{"member": "Mo(CO)", "BEB on Hartree–Fock's levels": 8.84, "BEB on G₀W₀'s levels": 10.9}, {"member": "Mo(CO)2", "note": "The singlet of Mo(CO)2 lies too close to its triplet to be sure of its spin.", "BEB on Hartree–Fock's levels": 11.6, "BEB on G₀W₀'s levels": 13.7}, {"member": "Mo(CO)3", "BEB on Hartree–Fock's levels": 14.1, "BEB on G₀W₀'s levels": 16.1}, {"member": "Mo(CO)5", "BEB on Hartree–Fock's levels": 18.3, "BEB on G₀W₀'s levels": 21.1}, {"member": "Mo(CO)6", "BEB on Hartree–Fock's levels": 20.3, "BEB on G₀W₀'s levels": 23.6}], "agreement": {"BEB on G₀W₀'s levels against BEB on Hartree–Fock's levels": {"on_each_member's_sign": {"agree": 5, "disagree": 0}, "on_each_pair's_order": {"agree": 10, "disagree": 0}, "mean_difference": 2.45, "mean_absolute_difference_as_percent_of_the_mean_size": 16.8, "mean_absolute_difference_in_changes_between_members_as_percent_of_their_mean_size": 11.3}}}, {"quantity": "the mean static electronic polarisability, in Å³", "methods_and_checks": ["ωB97M-V without its VV10 term, in PySCF, with all electrons in x2c-TZVPPall and diffuse functions. The polarisability is the electronic part alone, from the dipole in small static fields. The check that follows covers only the members that are marked as within it. On 16 measured polarisabilities (of hydrides, halides, three metallocenes and OsO4), ωB97M-V is off by a mean of 0.31 Å³ (3.6%), which passes the limit of 6% that was set beforehand, as do its trends."], "members": [{"member": "Mo(CO)", "ωB97M-V": 12.6}, {"member": "Mo(CO)2", "note": "The singlet of Mo(CO)2 lies too close to its triplet to be sure of its spin.", "ωB97M-V": 12.5}, {"member": "Mo(CO)3", "ωB97M-V": 12.7}, {"member": "Mo(CO)5", "ωB97M-V": 18.7}, {"member": "Mo(CO)6", "ωB97M-V": 21.0}]}]}